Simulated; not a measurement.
{"film": "amorphous Al₃O₃N", "guest": "Mn", "method": "Plane-wave PAW DFT in our DFT code, at Γ, in fixed periodic cells with one added atom of the guest. Many starts were proposed by a learned potential, and r²SCAN found every structure here, with a cutoff of 330 eV, coarse grids and a held total spin. Energies are single points at those structures, with a free spin and the program's search for lower electronic states, in r²SCAN, r²SCAN+rVV10 and PBEsol at 570 eV, and in HSE06 and DD-PBE0 at 510 eV. (The cutoffs are smooth, and the program's warnings quote their upper ends, 10% higher.) Another method may prefer another site, spin or path than r²SCAN's. DD-PBE0 is PBE0 with 1/ε∞ of exact exchange, here 0.31. A full shell with a wide gap was tested for a magnetic state only in r²SCAN. There is no spin–orbit coupling, and no thermal or zero-point term. A cell's highest filled and lowest empty Kohn–Sham levels are given where they lie at the guest, shifted for its images, which can put them outside the gap.", "cells": "The film is modelled by 6 periodic cells, with no surface, which were chosen from 12 for a low energy and a wide gap. First the learned potential PET-MAD-S 1.6 quenched them from the melt at a median rate of about 60 K/ps, with springs to keep hot anions from pairing. r²SCAN, in an earlier build of our DFT code, then aged each by keeping whichever of over 100 local disturbances lowered it, and r²SCAN+rVV10 relaxed it to zero stress. This record uses 2 of them.", "check_against_measurements": "We found no measured energy of solution or charge level to check these against. Ten ions' bonds in silica, two silicate glasses and As₂Se₃ were a mean of 3.7% from those in X-ray absorption, and mostly too long, which missed our mark of 3%. The measured ions have compensating charges nearby, which these lack, and six are in a glass of another composition.", "known_errors": "Cells scatter by a median 0.14 eV, and in 10 trials another seed's first search moved the stablest energy by a mean of 0.15 eV (each about 6% of a typical one), and at worst by 0.65 eV. In cells four times as large, 9 energies at charge +1 moved by a mean of 0.02 eV (about 1%), 16 at +2 by 0.10 eV (2%), and 10 at higher charges by 0.25 eV (5%), and at worst by 0.53 eV. About a tenth of charged sites have a potential that is centred away from the guest, and can be further off. VASP's r²SCAN, at the same structures, differed from 21 energies of solution by a mean of 0.04 eV (1.5%). A search twice as hard found a site over 0.1 eV lower for 16 of 81 charges, and ended that much higher for 3. Real films have rarer and deeper sites, and other defects, than a few small cells do, and their density may differ.", "film_alone": {"atoms_in_a_cell": {"Al": 48, "N": 16, "O": 48}, "density_g_per_cm3": 3.19, "r²SCAN_permittivity_at_Γ_as_a_median_of_three_cells": {"static": 8.93, "optical": 3.19}, "gap_at_Γ_eV": {"r²SCAN": 3.8, "r²SCAN+rVV10": 3.74, "PBEsol": 3.14, "HSE06": 4.7, "DD-PBE0": 5.99}}, "definitions": "An energy of solution is that of moving one atom from its own crystal (Mn started in its antiferromagnetic tetragonal (γ) form, which in r²SCAN and r²SCAN+rVV10 slides to bcc, relaxed in each semilocal method on a dense mesh), or from the vacuum, to the lowest site found in a cell. Any electrons go to or from the middle of that method's gap. A real contact sets another Fermi level, and each eV higher adds the charge × 1 eV, so a negative energy needn't mean that the metal dissolves. A charge is the whole cell's, and needn't be the guest's oxidation state. Its images are corrected by Kumagai and Oba's scheme. Charges from 0 to +4 were tried. A learned potential relaxed over 100 starts in a cell, in its voids and its bonds, and at each charge r²SCAN relaxed the lowest few and some others. The guest replaces no atom, so a slow reaction with the film could end lower. A charge has values only if r²SCAN leaves no loose electron, hole or spin in the film in at least half of the cells, though the film's own bonds may take up or give a pair of electrons. A level under 0 or over the gap lies in a band. Two of the film's atoms count as bonded up to 0.33 Å over their covalent radii's sum, unless both are Si, Ge, B or P and they share two or more N, O or C neighbours. A bond is listed as broken or made only if their distance also changes by over 0.5 Å, and a metal's contacts with metals, Si or Ge aren't listed.", "stablest_charge_at_mid-gap": {"r²SCAN": "+2", "r²SCAN+rVV10": "+2", "PBEsol": "+2", "HSE06": "+2", "DD-PBE0": "+2"}, "its_mean_energy_of_solution_eV": {"from_its_crystal": {"r²SCAN": 0.58, "r²SCAN+rVV10": 0.39, "PBEsol": 1.26}, "from_the_free_atom": {"r²SCAN": -2.64, "r²SCAN+rVV10": -3.06, "PBEsol": -3.3, "HSE06": -2.66, "DD-PBE0": -2.83}}, "references'_moments_μB": {"the_free_atom": 5.0, "an_atom_of_its_crystal": {"r²SCAN": 3.7, "r²SCAN+rVV10": 3.7, "PBEsol": 0.9}}, "mean_charge_levels_over_the_valence_edge_eV": {"r²SCAN": {"+4/+3": -0.93, "+3/+2": 0.47, "+2/+1": 2.55, "+1/0": 2.92}, "r²SCAN+rVV10": {"+4/+3": -0.95, "+3/+2": 0.47, "+2/+1": 2.56, "+1/0": 2.88}, "PBEsol": {"+4/+3": -0.88, "+3/+2": 0.71, "+2/+1": 1.99, "+1/0": 2.76}, "HSE06": {"+4/+3": -0.52, "+3/+2": 0.78, "+2/+1": 3.43, "+1/0": 3.47}, "DD-PBE0": {"+4/+3": 0.12, "+3/+2": 1.33, "+2/0": 4.19}}, "methods_agree_on": {"the_stablest_charge": true, "the_sign_from_its_crystal": true, "the_sign_from_the_free_atom": true}, "by_charge": {"0": {"mean_from_its_crystal_eV": {"r²SCAN": 2.25, "r²SCAN+rVV10": 2.09, "PBEsol": 2.87}, "mean_from_the_free_atom_eV": {"r²SCAN": -0.98, "r²SCAN+rVV10": -1.36, "PBEsol": -1.68, "HSE06": -0.46, "DD-PBE0": -0.43}, "r²SCAN_lowest_sites": {"cell 1": {"from_its_crystal_eV": 1.92, "film's_bonds_changed": {"broken": {"Al–N": 2, "Al–O": 1}, "made": {"Al–O": 2}}, "neighbours_Å": "N 2.02, O 2.12, O 2.25, Al 2.71", "guest's_Bader_charge_e": 0.96, "cell's_moment_μB": 5.0, "guest's_Hirshfeld_moment_μB": 4.47, "highest_filled_level": {"over_the_film's_valence_edge_eV": 2.13, "share_on_the_guest": 0.27}, "atoms_within_3.6_Å_of_the_guest_xyz": "N -0.01 1.86 0.78; O -1.50 -0.45 -1.44; O -1.14 -1.06 1.62; Al 2.32 -0.56 -1.28; Al -0.26 -0.64 -2.70; Al -0.45 -2.69 1.26; O 1.11 -2.06 1.90; Al 0.22 -0.72 2.94; O 1.33 0.13 -2.72; O 1.58 0.50 2.56; Al 1.41 2.12 1.86; O 2.62 1.51 -0.96; Al -1.28 2.05 2.13; Al 0.11 3.27 -0.35; O -2.72 1.18 1.48; O -0.30 -3.34 -0.41; Al -2.95 -0.61 1.70"}, "cell 2": {"from_its_crystal_eV": 2.58, "film's_bonds_changed": {"broken": {"Al–O": 1}, "made": {"Al–O": 1}}, "neighbours_Å": "N 2.13, O 2.20, O 2.21, O 2.27, Al 2.60, Al 2.78", "guest's_Bader_charge_e": 0.79, "cell's_moment_μB": 5.0, "guest's_Hirshfeld_moment_μB": 4.39, "highest_filled_level": {"over_the_film's_valence_edge_eV": 1.84, "share_on_the_guest": 0.27}, "lowest_empty_level": {"over_the_film's_valence_edge_eV": 3.69, "share_on_the_guest": 0.43}, "atoms_within_3.6_Å_of_the_guest_xyz": "N 1.42 1.50 -0.53; O -0.14 -0.44 -2.15; O -1.44 1.61 -0.47; O -1.39 0.08 1.80; Al -1.74 -1.75 0.81; Al 2.69 0.13 -0.39; Al -0.01 2.73 -0.33; Al 1.08 -2.50 0.56; O -2.93 -0.69 -0.01; N 2.61 -1.36 0.76; Al -2.78 1.01 0.76; Al -1.22 -1.88 -2.18; O 1.05 -0.47 3.15; O -1.68 -2.85 -0.70; Al -1.62 1.99 -2.26; Al 1.33 -0.42 -3.17; Al -0.62 -0.22 3.41; O 2.83 -0.21 -2.12; Al 1.47 2.19 -2.37"}}}, "+1": {"mean_from_its_crystal_eV": {"r²SCAN": 1.23, "r²SCAN+rVV10": 1.08, "PBEsol": 1.68}, "mean_from_the_free_atom_eV": {"r²SCAN": -1.99, "r²SCAN+rVV10": -2.37, "PBEsol": -2.87, "HSE06": -1.58, "DD-PBE0": -1.57}, "r²SCAN_lowest_sites": {"cell 1": {"from_its_crystal_eV": 1.2, "charge_correction_in_that_eV": 0.24, "film's_bonds_changed": {"broken": {"Al–O": 1}}, "neighbours_Å": "O 1.91, N 1.96, O 2.29, O 2.34, Al 2.45", "guest's_Bader_charge_e": 0.76, "cell's_moment_μB": 4.0, "guest's_Hirshfeld_moment_μB": 3.87, "highest_filled_level": {"over_the_film's_valence_edge_eV": 1.25, "share_on_the_guest": 0.44}, "lowest_empty_level": {"over_the_film's_valence_edge_eV": 3.13, "share_on_the_guest": 0.53}, "atoms_within_3.6_Å_of_the_guest_xyz": "O -0.57 -1.16 -1.40; N 1.02 1.46 0.82; O -0.12 -1.57 1.66; O -1.62 0.65 1.55; Al 1.92 0.90 -1.22; Al -0.21 1.61 2.33; Al -1.92 -1.19 1.83; Al 0.69 -1.30 -2.62; Al 1.00 3.06 -0.13; Al -2.16 -1.95 -1.39; O 2.18 -0.44 -2.42; N -2.93 -1.71 0.29; N 1.38 2.51 -1.87; Al 1.26 -1.26 2.94; Al 0.58 -3.18 1.28; Al 2.43 1.60 1.97; O -0.64 3.46 -0.58; N -1.92 1.68 -2.53"}, "cell 2": {"from_its_crystal_eV": 1.25, "charge_correction_in_that_eV": 0.26, "film's_bonds_changed": "none", "neighbours_Å": "O 2.04, N 2.09, O 2.23, Al 2.55", "guest's_Bader_charge_e": 0.9, "cell's_moment_μB": 4.0, "guest's_Hirshfeld_moment_μB": 3.9, "highest_filled_level": {"over_the_film's_valence_edge_eV": 2.59, "share_on_the_guest": 0.54}, "atoms_within_3.6_Å_of_the_guest_xyz": "O -1.76 -0.64 0.81; N 0.95 0.91 -1.62; O 0.58 -1.01 1.91; Al -0.55 2.07 -1.39; O -1.98 0.98 -1.59; Al 2.16 -0.50 -1.60; O 2.12 1.75 0.54; Al -1.06 -0.92 2.49; N 2.04 -2.01 -0.46; O -0.32 2.09 2.10; Al -2.15 -2.17 -0.09; Al 2.12 -1.73 1.49; O -0.98 -2.64 -1.46; Al 0.95 2.92 1.18; Al -3.29 0.42 -0.43; Al 0.62 -3.21 -0.71; N -0.36 3.38 -0.12; Al 2.53 2.04 -1.22; Al -1.61 2.90 1.25"}}}, "+2": {"mean_from_its_crystal_eV": {"r²SCAN": 0.58, "r²SCAN+rVV10": 0.39, "PBEsol": 1.26}, "mean_from_the_free_atom_eV": {"r²SCAN": -2.64, "r²SCAN+rVV10": -3.06, "PBEsol": -3.3, "HSE06": -2.66, "DD-PBE0": -2.83}, "r²SCAN_lowest_sites": {"cell 1": {"from_its_crystal_eV": 1.0, "charge_correction_in_that_eV": 0.86, "film's_bonds_changed": "none", "neighbours_Å": "O 2.01, O 2.07, N 2.29, N 2.35, O 2.56", "guest's_Bader_charge_e": 1.42, "cell's_moment_μB": 5.0, "guest's_Hirshfeld_moment_μB": 4.48, "lowest_empty_level": {"over_the_film's_valence_edge_eV": 2.38, "share_on_the_guest": 0.65}, "atoms_within_3.6_Å_of_the_guest_xyz": "O 0.22 -1.77 -0.93; O -0.73 -0.14 1.93; N 1.93 0.59 1.08; N -1.01 0.82 -1.96; O 0.21 2.55 -0.12; Al 0.49 2.05 -1.97; Al 2.86 0.19 -0.56; Al 0.73 0.78 2.76; O -2.12 1.97 0.78; Al 1.89 2.31 0.29; Al -2.32 1.77 -0.97; Al -1.30 -2.72 -0.93; N 2.26 1.68 -1.43; Al -2.34 0.72 2.00; Al -1.00 -2.01 2.27; Al -0.90 -0.81 -3.04; N -2.06 -2.50 0.75; Al 1.50 -2.13 -2.09; O 0.75 -2.42 2.21; Al -0.82 3.16 1.20; O 2.90 -1.32 -1.47"}, "cell 2": {"from_its_crystal_eV": 0.17, "charge_correction_in_that_eV": 0.76, "film's_bonds_changed": {"broken": {"Al–O": 6, "Al–N": 1}, "made": {"Al–O": 5}}, "neighbours_Å": "O 2.06, N 2.13, O 2.15, O 2.29, O 2.34", "guest's_Bader_charge_e": 1.47, "cell's_moment_μB": 5.0, "guest's_Hirshfeld_moment_μB": 4.5, "highest_filled_level": {"over_the_film's_valence_edge_eV": 0.6, "share_on_the_guest": 0.57}, "atoms_within_3.6_Å_of_the_guest_xyz": "O -1.86 0.86 0.10; N 0.46 -2.08 0.06; O 1.47 0.01 1.58; O 1.33 0.99 -1.59; O -0.07 2.33 0.22; Al 1.27 -1.73 1.70; Al 0.19 2.27 -1.54; O -1.79 -0.82 -2.02; O -0.53 -1.25 2.65; Al 1.68 -2.22 -1.33; Al -3.06 -0.28 -0.41; Al 1.40 1.48 2.46; Al -1.88 2.57 0.72; N -2.71 -2.01 0.28; Al -1.92 -2.11 1.97; O 3.09 -1.08 -1.18; O 0.70 -1.94 -2.81; O -0.97 1.88 -2.78; Al -1.96 -2.55 -1.58; Al 2.91 0.46 -2.05"}}}, "+3": {"mean_from_its_crystal_eV": {"r²SCAN": 2.01, "r²SCAN+rVV10": 1.79, "PBEsol": 2.12}, "mean_from_the_free_atom_eV": {"r²SCAN": -1.21, "r²SCAN+rVV10": -1.66, "PBEsol": -2.44, "HSE06": -1.08, "DD-PBE0": -1.17}, "r²SCAN_lowest_sites": {"cell 1": {"from_its_crystal_eV": 2.31, "charge_correction_in_that_eV": 1.69, "film's_bonds_changed": {"broken": {"Al–N": 2, "Al–O": 1}, "made": {"Al–O": 2}}, "neighbours_Å": "O 1.79, N 1.88, O 1.95, N 1.98, O 2.54", "guest's_Bader_charge_e": 1.56, "cell's_moment_μB": 4.0, "guest's_Hirshfeld_moment_μB": 3.49, "highest_filled_level": {"over_the_film's_valence_edge_eV": -1.01, "share_on_the_guest": 0.26}, "lowest_empty_level": {"over_the_film's_valence_edge_eV": 1.74, "share_on_the_guest": 0.68}, "atoms_within_3.6_Å_of_the_guest_xyz": "O -0.03 -1.61 0.80; N 1.76 0.43 0.48; O -0.13 1.85 -0.60; N -1.98 0.08 0.11; Al -1.56 1.79 0.76; O -0.56 1.14 2.21; Al 2.51 -0.90 -0.54; Al -2.26 -0.16 -1.71; O 1.74 -0.99 -2.14; Al -0.49 -0.81 2.79; N -0.73 -0.34 -2.91; Al 1.66 2.48 -0.54; Al 2.17 -0.06 2.18; Al 0.61 -3.04 0.00; Al 1.09 0.72 -2.84; Al -2.71 -1.34 0.99; O 2.39 1.57 -1.85; O 2.39 -2.60 0.05; Al -1.24 2.68 -1.95"}, "cell 2": {"from_its_crystal_eV": 1.71, "charge_correction_in_that_eV": 1.82, "film's_bonds_changed": {"broken": {"Al–O": 6, "Al–N": 1}, "made": {"Al–O": 5}}, "neighbours_Å": "O 1.92, O 1.94, O 2.05, N 2.10, O 2.30", "guest's_Bader_charge_e": 1.74, "cell's_moment_μB": 4.0, "guest's_Hirshfeld_moment_μB": 3.75, "lowest_empty_level": {"over_the_film's_valence_edge_eV": 0.37, "share_on_the_guest": 0.53}, "atoms_within_3.6_Å_of_the_guest_xyz": "O -1.84 0.56 0.00; O 1.41 -0.08 1.33; O -0.12 2.05 0.02; N 0.37 -2.06 -0.11; O 1.28 0.80 -1.73; Al 1.21 -1.86 1.56; Al 0.16 2.10 -1.77; O -0.55 -1.39 2.45; Al 1.36 1.37 2.32; O -1.91 -0.98 -2.21; Al -1.95 2.37 0.55; Al -3.10 -0.50 -0.62; Al 1.62 -2.32 -1.51; O -0.20 1.45 3.17; Al -2.00 -2.24 1.82; N -2.77 -2.21 0.10; O -1.02 1.69 -2.97; O 3.06 -1.23 -1.37"}}}, "+4": {"mean_from_its_crystal_eV": {"r²SCAN": 4.84, "r²SCAN+rVV10": 4.61, "PBEsol": 4.57}, "mean_from_the_free_atom_eV": {"r²SCAN": 1.62, "r²SCAN+rVV10": 1.15, "PBEsol": 0.01, "HSE06": 1.79, "DD-PBE0": 1.71}, "r²SCAN_lowest_sites": {"cell 1": {"from_its_crystal_eV": 4.77, "charge_correction_in_that_eV": 2.9, "film's_bonds_changed": {"broken": {"Al–N": 3, "Al–O": 1}, "made": {"Al–O": 2}}, "neighbours_Å": "O 1.74, N 1.78, N 1.90, O 2.00, N 2.62, Al 2.88", "guest's_Bader_charge_e": 1.65, "cell's_moment_μB": 3.0, "guest's_Hirshfeld_moment_μB": 2.82, "highest_filled_level": {"over_the_film's_valence_edge_eV": -1.5, "share_on_the_guest": 0.27}, "lowest_empty_level": {"over_the_film's_valence_edge_eV": -0.47, "share_on_the_guest": 0.38}, "atoms_within_3.6_Å_of_the_guest_xyz": "O -0.31 -1.67 0.37; N 1.55 0.19 0.86; N -1.84 0.23 0.43; O -0.03 1.99 -0.24; N -0.71 -0.24 -2.50; Al -1.41 1.92 1.13; Al -2.28 -0.07 -1.40; Al 2.50 -0.95 -0.21; O 1.76 -0.94 -1.83; Al 1.14 0.81 -2.53; O -0.55 1.27 2.64; Al 0.62 -3.09 0.16; Al -2.61 -1.23 1.28; O 2.39 1.61 -1.47; Al 1.68 2.79 -0.40; Al 2.18 -0.02 2.54; Al -0.52 -0.53 3.28; Al -1.25 2.80 -1.58; O -2.68 1.65 -1.61; Al -0.11 -2.12 -2.83; O 2.38 -2.65 0.33"}, "cell 2": {"from_its_crystal_eV": 4.91, "charge_correction_in_that_eV": 3.4, "film's_bonds_changed": {"broken": {"Al–O": 2, "Al–N": 1}, "made": {"Al–O": 2}}, "neighbours_Å": "N 1.81, O 1.95, O 2.01, O 2.08, O 2.16", "guest's_Bader_charge_e": 1.69, "cell's_moment_μB": 3.0, "guest's_Hirshfeld_moment_μB": 3.45, "lowest_empty_level": {"over_the_film's_valence_edge_eV": -0.77, "share_on_the_guest": 0.33}, "atoms_within_3.6_Å_of_the_guest_xyz": "N 1.26 1.30 -0.09; O 0.10 -0.26 -1.93; O -0.78 -0.36 1.82; O -0.48 -2.02 -0.19; O -1.41 1.59 -0.39; Al -1.75 -1.73 1.18; Al 0.00 2.77 -0.22; Al 2.77 0.11 -0.24; Al -0.96 -1.73 -2.03; N 2.46 -1.36 0.88; O -2.85 -0.74 0.24; Al 1.14 -2.68 0.63; Al -2.87 1.10 0.76; Al 1.53 -0.20 -3.05; Al -1.57 2.10 -2.22; O 2.98 -0.08 -1.99"}}}}, "run_times": ["the guest's starting places, by geometry alone, 2 runs: 6 to 7 s each on 4 vCPUs (AMD EPYC 9755).", "relaxations with a learned potential, and not DFT, 20 runs (113 atoms): 8 to 21 s each on one shared H100.", "relaxations at each charge, in r²SCAN at the searches' cutoff, in our DFT code, 2 runs (113 atoms): 199 to 214 s each on one H100.", "single points in r²SCAN, then r²SCAN+rVV10, then PBEsol, with the search for lower states, in our DFT code, 12 runs (112 to 113 atoms): 37 to 254 s each on 8 vCPUs (AMD EPYC, AMD EPYC 9755).", "single points in HSE06, then DD-PBE0, with the search for lower states, in our DFT code, 2 runs (112 atoms): 12 to 13 s each on one H200.", "single points in HSE06, then DD-PBE0, with the search for lower states, in our DFT code, 10 runs (113 atoms): 24 to 36 s each on one H100.", "relaxations of the film with the guest taken out, in r²SCAN at the searches' cutoff, in our DFT code, 2 runs (112 atoms): 433 to 529 s each on 4 vCPUs (AMD EPYC 9755).", "single points in r²SCAN, with the search for lower states, in our DFT code, 2 runs (112 atoms): 155 to 157 s each on 8 vCPUs (AMD EPYC 9755).", "the free atom in r²SCAN, in our DFT code (1 atoms): 28 s on 8 vCPUs (AMD EPYC).", "the free atom in r²SCAN+rVV10, in our DFT code (1 atoms): 37 s on 8 vCPUs (AMD EPYC).", "the free atom in PBEsol, in our DFT code (1 atoms): 21 s on 8 vCPUs (AMD EPYC).", "the free atom in HSE06, in our DFT code (1 atoms): 31 s on 8 vCPUs (AMD EPYC).", "the free atom in DD-PBE0, in our DFT code (1 atoms): 61 s on 8 vCPUs (AMD EPYC 9755).", "the guest's own crystal, relaxed in r²SCAN, in our DFT code (2 atoms): 22 s on 8 vCPUs (AMD EPYC).", "the guest's own crystal, relaxed in r²SCAN+rVV10, in our DFT code (2 atoms): 30 s on 8 vCPUs (AMD EPYC).", "the guest's own crystal, relaxed in PBEsol, in our DFT code (2 atoms): 14 s on 8 vCPUs (AMD EPYC)."]}